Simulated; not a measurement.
{"property": "core-level binding energies and their shifts (XPS)", "surface": "hydroxylated monoclinic ZrO₂(-111), with 4.5 bridging OH per nm²", "species": "aniline (aniline), adsorbed whole. Its N is bonded to 1 Zr of the surface. It donates 1 hydrogen bond. Within the slab 1 Zr–O bond opened.", "structure_from": "r²SCAN+rVV10 in our DFT code relaxed it, after a search with a learned potential. It's the lowest structure found in which the adsorbate stays whole, and its reactions, which may lead lower, weren't searched for. In that functional it lies at -1.47 eV from the clean slab and the free adsorbate.", "series": ["Core levels after adsorption of ammonia and the primary amines, RNH2, on hydroxylated monoclinic ZrO₂(-111), with 4.5 bridging OH per nm², changing the group R", "Core levels after adsorption of substituted benzenes on hydroxylated monoclinic ZrO₂(-111), with 4.5 bridging OH per nm², changing the substituent", "Core levels after adsorption of aniline on hydroxylated crystalline oxides, changing the oxide", "Core levels after adsorption of aniline on monoclinic ZrO₂(-111), changing how the surface is ended"], "slab": "The slab was cut from the bulk crystal, with 3 trilayers, of which the lowest is held. Water was split on it, at places that were sought with the learned potential PET-MAD and ranked in r²SCAN+rVV10. Its back has the same ending, which is held too. Here its cell has 19 H, 78 O, 36 Zr, N and 6 C in all, on 1.33 nm², which makes 0.75 of the added species per nm². Every OH bridges two Zr, whereas half of those on the like face of HfO₂ are terminal, so the two differ in their sites as well as their cation.", "definition": "A binding energy is the energy that takes one electron out of that atom's core shell, with the other electrons relaxed and the nuclei held, as in the main line of an X-ray photoelectron spectrum (XPS). It counts from the clean face's vacuum level, with the substrate's own lines held where they are on the clean face, as spectra are aligned in practice. A measured spectrum counts from the sample's Fermi level, and so lies several eV lower, so it's the distances between the lines here, the substrate's included, that compare with one. A shift is this line less the other, so that a positive one is a higher binding energy. Its initial-state part is the change in the depth of the shell's Kohn–Sham level without a hole, and its final-state part is the rest, which is negative where the hole is better screened. Satellites, multiplets and vibrations are left out.", "method": "Plane-wave PAW DFT in VASP 6.6.1, in r²SCAN, HSE06 and PBEsol, all on that one structure, with a cutoff of 450 eV, real-space projectors, Gaussian smearing of 0.05 eV, the Γ point, and the Coulomb kernel cut off across the vacuum. The PAW files are H, O, Zr_sv, N_GW and C. Each energy is the difference of two self-consistent total energies, with and without the hole (ΔSCF). The hole is spherical and has no spin, and the rest of the core is frozen. The runs have no spin. The electron leaves the slab. Our own classical correction turns the thin slab, with a hole in every cell, into a thick solid with one hole. It treats the hole as a charge in a layered dielectric (after Komsa and Pasquarello, Phys. Rev. Lett. 110, 095505, 2013), whose permittivity is the slab's own answer to a field in r²SCAN. With a hole the bands' fillings are held, with few or no empty bands, so VASP's warnings of too few bands and of their order are expected. The energy is minimised until a step gains under 3 meV, or for at most 16 steps (twice, if those still gain over 30), in PBEsol from the ground state's orbitals, and then in each other functional from the last one's. That aims at the state which grows out of the ground state, though where the hole pulls an empty level down, electrons can drift into it. Charges are Bader's, from critic2, and count the hole's own. They're only a rough guide to a shift, since a hole makes its atom's basin swell, and the border between two atoms of one element moves easily. So a species' gain of Bader electrons overstates what the hole draws from the slab, most of all where its atom is bonded to the surface. A bond here is a distance within about 0.4 Å of the sum of two covalent radii.", "scale": "The calculation gives only differences, so each functional is made to match one measured line of each element, which no shift depends on: N 1s at 405.52 eV in NH3 gas (as given by Jana and Herbert, 2023); C 1s at 290.84 eV in CH4 gas (as given by Wang and Chong, 2025); Zr 3d5/2 at 178.8 eV from the Fermi level in zirconium (as given by the X-Ray Data Booklet), with HSE06 made to match r²SCAN on ZrCl4 gas instead; O 1s at 539.9 eV in H2O gas (as given by Ozaki et al., 2016). ", "known_errors": "Our lab check was on OH, water and small molecules on oxides, half of them on TiO₂. r²SCAN missed 14 measured shifts between two lines of one element in one sample by 0.30 eV on average, or 11% of their mean size (HSE06 by 0.31 eV and PBEsol by 0.29 eV), and by 1.1 at most, and had the right sign in 14 of the 14 of 0.2 eV or more. It missed 4 distances between lines of unlike elements by 0.34 eV on average, or 0.16% (HSE06 by 0.26 eV and PBEsol by 0.53 eV), and by 0.5 at most. That met our own marks. It had no case like this one, with such a species on this sort of substrate, so these values' errors may be larger. A transition metal's own line in a compound is less sure: r²SCAN missed 6 measured shifts of Ti, Cr, Fe and Co between gases by 0.45 eV on average, or 18% (HSE06 by 0.30 eV). The scale of Zr is set in a metallic crystal, and carries over to other materials less well. On such scales r²SCAN's binding energies of gases were off from measurements by -0.1 to +0.1 eV for Sn, -1.2 to -0.3 eV for Ti, -1.1 to -0.3 eV for Cr, +0.3 to +0.4 eV for Fe and +0.2 to +0.9 eV for Co (at most 0.3%), and no other element was tested. A distance between such a line and another element's has that error too, and shifts between like compounds should be surer. On the molecules by which we chose the PAW files, r²SCAN's shifts differed on average from those of all-electron PySCF, whose whole core relaxes, by 0.04 eV for N (1%; 8 molecules; 0.02 eV in the final-state part alone), 0.05 eV for C (1%; 10 molecules; 0.03 eV in the final-state part alone), 0.05 eV for Zr (2%; 4 molecules; 0.05 eV in the final-state part alone) and 0.03 eV for O (2%; 8 molecules; 0.05 eV in the final-state part alone). In tests on a few insulators and semiconductors, a line moved by 0.03 eV on average and 0.16 at most with the holes twice as far apart, at the same coverage (21 holes, in PBEsol); by 0.03 eV on average and 0.10 at most with a thicker slab (9 holes, in PBEsol); by 0.01 eV on average and 0.08 at most with a finer k-mesh (15 holes, in PBEsol); by 0.03 eV on average and 0.13 at most with a cutoff of 600 eV and exact projectors (9 holes, in r²SCAN). Between our thin slabs of one compound, the distance of the substrate's own lines from each other varies by up to about 0.4 eV (0.7 in SrTiO₃). No shift of a surface species from a free molecule was checked against measurements, and such a one also has the error of the face's vacuum level. The lines are for this coverage, and include the field of the species in the other cells. In three PBEsol tests outside metals, a quarter of the coverage moved a line by 0.14 to 0.37 eV, or 14 to 27% of the species' change to the vacuum level. A line also depends on its structure: bonds 0.02 Å shorter moved one molecule's Hf 4f by 0.22 eV.", "substrate": {"about": "Its own lines are of a hole on one atom near the clean slab's middle, which is only 5 Å under its outermost atoms, moved by their initial-state shifts to the mean of that element's atoms there.", "binding_energy_eV": {"Zr 3d5/2": {"r²SCAN": 186.1, "HSE06": 186.12, "PBEsol": 185.78}, "O 1s": {"r²SCAN": 534.66, "HSE06": 534.63, "PBEsol": 534.83}}, "standard_deviation_of_those_atoms'_levels_in_r²SCAN_eV": {"Zr": 0.05, "O": 0.22}, "electronic_permittivity_in_the_slab's_middle_in_r²SCAN": 4.9, "change_of_the_vacuum_level_from_the_clean_face's_in_r²SCAN_eV": -0.16}, "lines": [{"line": "N 1s", "atom": "N1", "which_is": "N in aniline, bonded to 2 H and C, and to Zr of the surface", "atoms_like_it_with_itself": 1, "bond_lengths_ang": {"H": [1.02, 1.04], "C": [1.42], "surface Zr": [2.44]}, "hydrogen_bonds": ["donated to O, 1.84 Å from the H"], "height_over_the_clean_face's_outermost_heavy_atom_ang": 0.7, "binding_energy_eV": {"r²SCAN": 404.4, "HSE06": 404.46, "PBEsol": 404.39}, "shifts": [{"from": "free aniline's N bonded to 2 H and C", "eV": {"r²SCAN": -0.88, "HSE06": -0.82, "PBEsol": -0.91}, "initial-state_part_in_r²SCAN_eV": 0.68, "final-state_part_in_r²SCAN_eV": -1.56}], "in_r²SCAN": {"bader_charge_without_and_with_the_hole_e": [-1.34, -1.3], "species'_gain_of_bader_electrons_with_the_hole": 0.19, "correction_for_the_hole's_images_already_included_eV": 2.55}}, {"line": "C 1s", "atom": "C2", "which_is": "C in aniline, bonded to 2 C and N", "atoms_like_it_with_itself": 1, "bond_lengths_ang": {"C": [1.4, 1.4], "N": [1.42]}, "height_over_the_clean_face's_outermost_heavy_atom_ang": 1.3, "binding_energy_eV": {"r²SCAN": 290.58, "HSE06": 290.67, "PBEsol": 290.6}, "shifts": [{"from": "free aniline's C bonded to N and 2 C", "eV": {"r²SCAN": -0.75, "HSE06": -0.74, "PBEsol": -0.8}, "initial-state_part_in_r²SCAN_eV": 0.56, "final-state_part_in_r²SCAN_eV": -1.31}], "in_r²SCAN": {"bader_charge_without_and_with_the_hole_e": [0.24, -0.85], "species'_gain_of_bader_electrons_with_the_hole": 0.15, "correction_for_the_hole's_images_already_included_eV": 2.68}}, {"line": "C 1s", "atom": "C3", "which_is": "C in aniline, bonded to H and 2 C", "atoms_like_it_with_itself": 5, "bond_lengths_ang": {"H": [1.08], "C": [1.39, 1.4]}, "height_over_the_clean_face's_outermost_heavy_atom_ang": 1.8, "binding_energy_eV": {"r²SCAN": 289.31, "HSE06": 289.37, "PBEsol": 289.35}, "shifts": [{"from": "free aniline's C bonded to H and 2 C (the one at 289.86 eV in r²SCAN, 1.39 and 1.40 Å from its heavy neighbours)", "eV": {"r²SCAN": -0.56, "HSE06": -0.54, "PBEsol": -0.6}, "initial-state_part_in_r²SCAN_eV": 0.59, "final-state_part_in_r²SCAN_eV": -1.15}], "in_r²SCAN": {"bader_charge_without_and_with_the_hole_e": [0.07, -1.25], "species'_gain_of_bader_electrons_with_the_hole": 0.14, "range_of_the_like_atoms'_initial-state_shifts_from_this_one_eV": [-0.12, 0.13], "correction_for_the_hole's_images_already_included_eV": 2.7}}, {"line": "Zr 3d5/2", "atom": "Zr4", "which_is": "surface Zr bonded to 6 O, and to N of the species", "atoms_like_it_with_itself": 1, "bond_lengths_ang": {"O": [2.08, 2.11, 2.14, 2.14, 2.18, 2.22], "species N": [2.44]}, "height_over_the_clean_face's_outermost_heavy_atom_ang": -1.8, "binding_energy_eV": {"r²SCAN": 186.07, "HSE06": 186.09, "PBEsol": 185.75}, "shifts": [{"from": "the substrate's own line", "eV": {"r²SCAN": -0.04, "HSE06": -0.03, "PBEsol": -0.03}, "initial-state_part_in_r²SCAN_eV": -0.04, "final-state_part_in_r²SCAN_eV": 0.0}], "in_r²SCAN": {"bader_charge_without_and_with_the_hole_e": [2.63, 2.66], "correction_for_the_hole's_images_already_included_eV": 2.28}}, {"line": "O 1s", "atom": "O5", "which_is": "surface O bonded to H and Zr", "atoms_like_it_with_itself": 1, "bond_lengths_ang": {"H": [0.96], "Zr": [2.07]}, "hydrogen_bonds": ["accepted from N, 1.84 Å from the H"], "height_over_the_clean_face's_outermost_heavy_atom_ang": 0.8, "binding_energy_eV": {"r²SCAN": 535.24, "HSE06": 535.2, "PBEsol": 535.33}, "shifts": [{"from": "the substrate's own line", "eV": {"r²SCAN": 0.58, "HSE06": 0.56, "PBEsol": 0.5}, "initial-state_part_in_r²SCAN_eV": -0.5, "final-state_part_in_r²SCAN_eV": 1.08}], "in_r²SCAN": {"bader_charge_without_and_with_the_hole_e": [-1.28, -0.79], "correction_for_the_hole's_images_already_included_eV": 2.49}}], "agreement_of_the_functionals": {"shifts_whose_sign_they_agree_on": 4, "shifts_whose_sign_they_disagree_on": 0, "other_shifts_within_0.1_eV_of_zero_in_one_or_more": 1, "their_mean_span": "0.06 eV, or 10% of the shifts' mean size"}, "clean_face's_top_atoms'_binding_energies_in_r²SCAN_eV": ["O bonded to H and 2 Zr, 0.0 Å deep: 535.68", "O bonded to H and 2 Zr, 0.3 Å deep: 536.22", "Zr bonded to 7 O, 1.2 Å deep: 186.55", "O bonded to 3 Zr, 1.2 Å deep: 534.07", "Zr bonded to 6 O, 1.7 Å deep: 185.88", "O bonded to 4 Zr, 2.6 Å deep: 534.58", "Zr bonded to 7 O, 2.0 Å deep: 186.24", "O bonded to 3 Zr, 1.8 Å deep: 534.34", "O bonded to 3 Zr, 2.8 Å deep: 534.17"], "structure": {"about": "In Å, with z along the outward normal. The atoms with lines are numbered, and the rest of the species and the slab's nearest atoms follow.", "cell_ang": [[11.97, 0.0, 0.0], [-4.981, 11.115, 0.0], [0.0, 0.0, 23.0]], "atoms": ["N1 0.00 0.00 0.00", "C2 -1.26 0.26 0.60", "C3 -1.99 -0.79 1.16", "Zr4 0.16 0.01 -2.43", "O5 2.41 1.49 0.11", "C -3.27 -0.56 1.67", "C -3.83 0.70 1.61", "C -3.11 1.75 1.06", "C -1.82 1.54 0.55", "H 0.77 0.65 0.24", "H 0.33 -0.93 0.24", "H -1.56 -1.78 1.19", "H -3.82 -1.39 2.09", "H -4.83 0.88 2.01", "H -3.52 2.75 1.01", "H -1.27 2.37 0.14", "H 2.24 2.38 0.42", "Zr 3.14 1.60 -1.83", "O -1.80 -0.61 -2.14", "O 0.53 -1.97 -3.06", "O -0.93 1.84 -2.27", "O 2.14 -0.47 -1.76", "O 1.41 1.63 -3.19", "O -0.24 0.00 -4.62", "O -0.85 4.32 -0.93", "O -1.54 -3.12 -0.94", "O 2.07 3.52 -1.59", "H -1.89 -3.92 -0.52", "O -4.45 4.83 -0.64", "H -0.34 4.96 -0.43", "H 5.27 0.86 -0.17", "O 4.90 0.54 -1.00", "O -3.36 3.24 -1.97", "H -5.69 -1.78 -0.29", "Zr -2.97 1.25 -2.30", "O -5.24 -2.55 -0.67", "O -4.24 -0.23 -1.59", "Zr 0.88 -1.85 -5.15", "Zr 0.28 3.47 -2.66", "H -4.86 5.61 -0.25"]}, "run_times": ["the ground state of a slab in VASP, in PBEsol and then r²SCAN and then HSE06, with its answer to a field (140 atoms): 3,369 s on 16 vCPUs (AMD EPYC).", "a core hole of a slab in VASP, in PBEsol and then r²SCAN and then HSE06, 5 runs (140 atoms): 1,968 to 2,286 s each on 16 vCPUs (AMD EPYC, Intel Xeon)."]}